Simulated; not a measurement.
{"formula": "Pr6MoO12", "space_group": "R-3", "property": "refractive index and optical absorption", "method": {"name": "r²SCAN by independent particles, moved to HSE06's gap, without excitons, local fields, phonons or spin–orbit coupling", "program": "our DFT code", "known_error": "We have no test with 4f electrons held in the core, and in our tests on 54 other crystals with direct gaps over 1.2 eV, it missed the refractive index measured below the gap by 3% on average."}, "notes": ["The 4f electrons of Pr are held in the core, so every transition from or to them is missing, and the real crystal can absorb light below these onsets.", "The onsets share the error of HSE06's gap. In our tests on 25 oxides of early transition metals to which it gave 2 to 4 eV, HSE06 missed the measured gap, mostly an edge of absorption, by 0.4 eV on average, and was usually too wide.", "Coordinates of k are in the reciprocal axes of the conventional cell.", "The remaining notes are on the crystal's structure and ground state.", "Pr is calculated as trivalent, with its 4f electrons held in the core, so their moment and levels are left out. Its PAW file is pslibrary's, regenerated with an added f projector that was set by agreement with VASP.", "Pr's filled 4f level can really lie above the anions' bands, and narrow the gap greatly.", "The gap in r²SCAN is usually too narrow, unless a real 4f level lies inside it."], "structure": {"cell": {"a": 10.224, "c": 9.827}, "sites": [["Pr", "18f", 0.0475, 0.2578, 0.6457], ["Mo", "3a", 0, 0, 0], ["O", "18f", 0.0379, 0.2265, 0.4037], ["O", "18f", 0.0401, 0.1766, 0.8928]], "relaxed_in": "r²SCAN", "starting_structure": "a calculated one from the Alexandria database"}, "values": {"refractive_index_at_long_wavelengths": 2.11, "electronic_permittivity": 4.47, "refractive_index_at_589_nm": 2.19, "refractive_index_at_589_nm_by_polarisation": {"across c": 2.2, "along c": 2.16}, "birefringence_at_long_wavelengths": 0.045, "birefringence_at_589_nm": 0.048, "abbe_number": 19, "onset_of_direct_absorption_at_1_per_μm_eV": 3.57, "onset_above_band_gap_eV": 0.06, "onset_of_direct_absorption_at_10_per_μm_eV": 4.02, "direct_absorption_at_589_nm_per_μm": 0, "efficiency_of_an_ideal_solar_cell_0.5_μm_thick_by_direct_absorption_percent": 1.0}, "ground_state": {"method": "r²SCAN", "program": "our DFT code", "energy_above_hull_meV_per_atom": 14, "magnetic_order_without_4f_moments": "none"}, "notes_on_the_results": {"notes": ["Every transition is moved up by 0.99 eV, which makes the least direct gap 3.56 eV, as in HSE06. The band gap in HSE06 is 3.51 eV, and without phonons nothing is absorbed between the two.", "The transition across r²SCAN's least direct gap, at a point near k = (0.5, 0.27, 0.03), is weak: its Kane energy 2|p|²/m is 0.02 eV, as a mean over polarisations (0.01 across c and 0.03 along c). No transition at that point up to 3.0 eV higher has a mean Kane energy of 1 eV.", "The polarisations' onsets lie close together: their spread, from where one reaches 1 per μm to where all do, is 0.02 eV.", "Up to 11 eV, the mean ε₂, smoothed by 0.1 eV, has peaks of 4.5 at 4.5 eV, 6.1 at 9.1 eV and 6.3 at 10.0 eV."]}, "run_times": {"this_property": ["Our DFT code, HSE06 single point with band energies (19 atoms, 54 k-points, bands at 4 k-points): 8.0 min on 16 vCPUs (Intel Xeon).", "Our DFT code, r²SCAN single point with independent-particle optics, 2 runs (19 atoms, 4×4×4 k-mesh): 29 s (1 k-point for the optics, 67 empty bands) and 11 min (97 empty bands, k·p interpolation between the k-points) on 4 vCPUs (Intel Xeon).", "Together these used 2.9 vCPU-hours."]}}